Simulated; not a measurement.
{"formula": "Er2CdS4", "space_group": "Fd-3m", "property": "the band gap in LAK, TASK, mTASK or HLE17, semilocal stand-ins for a hybrid", "method": {"name": "a meta-GGA made for gaps, starting from the crystal as relaxed in r²SCAN", "program": "VASP 6.6.1", "settings": {"functional": "HLE17"}, "run_in": "HLE17", "in_general": "Each meta-GGA is self-consistent on the ground state's structure and magnetic order, without spin–orbit coupling. In our tests against measured gaps, mean errors for s–p semiconductors and wide-gap insulators were: TASK +0.1 and −0.5 eV, mTASK +0.4 and +0.5, LAK −0.2 and −2.4, HLE17 −0.3 and −1.7, and r²SCAN −0.6 and −2.5. All were low for oxides with empty d shells, and TASK averaged −0.7 in oxides and fluorides. VASP gives the levels, and our own scripts find the band edges. Any check in GPAW calls Libxc through a wrapper of our own for LAK and HLE17, and makes some of its PAW files afresh.", "caveats": ["HLE17's authors scaled its exchange and correlation empirically, partly to match semiconductors' measured band gaps, and this crystal may have been among those used.", "Our PAW files hold the 4f electrons of Er in the core, as those of a trivalent ion, so its 4f moments and levels are left out unless a method treats that shell by name."]}, "values": {"band_gap_in_HLE17_in_eV": 1.86, "excess_of_the_least_direct_gap_over_the_band_gap_in_HLE17_in_eV": 0}, "structure": {"origin_choice": 2, "cell": {"a": 11.155}, "sites": [["Er", "16c", 0, 0, 0], ["Cd", "8b", 0.375, 0.375, 0.375], ["S", "32e", 0.2425, 0.2425, 0.2425]], "relaxed_in": "r²SCAN", "starting_structure": "a measured one from the Crystallography Open Database"}, "notes_on_the_results": {"notes": ["Band gap in HLE17, by VASP, on the structure that r²SCAN gave: 1.86 eV, direct, at Γ.", "Band gap in r²SCAN itself, by our DFT code in the ground state: 1.58 eV, direct, at Γ."]}, "run_times": {"this_calculation": ["VASP, HLE17 ground state and band-edge search (14 atoms, 3×3×3 k-mesh): 4.5 min on 16 vCPUs (AMD EPYC)."]}}